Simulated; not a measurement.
{"formula": "Li4Ca(BO3)2", "space_group": "Pnnm", "property": "band gap", "method": {"name": "HSE06, without phonons or spin–orbit coupling, but for the values that name the coupling", "program": "dft"}, "notes": ["HSE06's band edges were sought on its k-mesh, at points where the ground state's bands lie at or near their edges, and where its own levels pointed to a narrower gap. So a place that symmetry doesn't fix is usually taken from those bands, and is only rough.", "Coordinates of k are in the reciprocal axes of the conventional cell."], "values": {"band_gap_eV": 6.68, "gap_type": "indirect, but nearly direct", "valence_top_at": "near k = (0, 0.17, 0)", "conduction_bottom_at": "Γ", "least_direct_gap_eV": 6.7, "least_direct_gap_at": "Γ", "band_gap_with_spin_orbit_eV": 6.68}, "structure": {"cell": {"a": 8.055, "b": 9.211, "c": 3.464}, "sites": [["Li", "4g", 0.169, 0.4523, 0], ["Li", "4g", 0.4854, 0.8019, 0], ["Ca", "2a", 0, 0, 0], ["B", "4g", 0.2274, 0.7098, 0], ["O", "4g", 0.0711, 0.6499, 0], ["O", "4g", 0.2526, 0.8584, 0], ["O", "4g", 0.3647, 0.6188, 0]], "relaxed_in": "r²SCAN", "starting_structure": "a calculated one from the Materials Project"}, "ground_state": {"method": "r²SCAN", "program": "dft", "energy_above_hull_meV_per_atom": 0, "band_gap_eV": 5.52, "magnetic_order": "none"}, "notes_on_the_results": {"notes": ["At their nearest, the two edges' k-points lie 0.11 Å⁻¹ apart.", "Spin–orbit coupling doesn't change the gap in r²SCAN on this structure, and so is taken not to change HSE06's."], "on_the_method": {"known_error": "In our tests on 19 crystals other than halides to which it gave over 6 eV, HSE06 missed the measured gap, mostly an edge of absorption, by 0.65 eV on average, and was usually too narrow."}}, "run_times": {"this_property": ["HSE06 single point with band energies (26 atoms, 24 k-points, bands at 5 k-points): 16 s on 16 vCPUs (AMD EPYC).", "r²SCAN+SOC single point with band energies (26 atoms, 40 k-points, with a search for the band edges over many further k-points): 23 s on 16 vCPUs (Intel Xeon).", "Together these used 10 vCPU-minutes.", "Of these, the runs added for a study of the band edges with spin–orbit coupling (methods run: r²SCAN+SOC) used 6.1 vCPU-minutes.", "A calculation may also rest on runs that weren't added for it."]}}